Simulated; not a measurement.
{"material": "amorphous SiO₂/largely crystalline HfO₂ with an oxide layer of 50% Ca and 50% La, at 3.6×10¹⁴ cations/cm²", "family": "thinner and thicker dipole layers between amorphous silica and largely crystalline hafnia", "design": {"dopant": "Ca", "codopant": "La", "share": 50, "cations": 4}, "added_cations_1e14_per_cm2": {"Ca": 1.81, "La": 1.81}, "method": "Learned potentials made this structure. NEP89 quenched the two films, and PET-MAD relaxed them, and then, with every mass set to 25 u, melted the middle of the stack at 5000 K, held it at 3200 K for 4.5 ps, cooled it to 1400 K in 9 ps and then to 100 K, and relaxed it. r²SCAN at 500 eV (PAW, Γ point, dipole correction) then relaxed it for up to 12 steps, towards 0.12 eV/Å. Atoms tagged 0 stayed where the potentials put them, and those tagged 2 moved as one body. The undoped stacks' and crystalline oxides' values were calculated beforehand in the DFT code, with the same PAW files. A threshold shift is the vacuum step of a blank, which is the same stack with a layer of HfO₂, less this stack's. The blank's layer has as many cations as this one. What HSE06 adds to the blank is taken from a blank with eight. No cell was tested for whether bonds still join the silica to the hafnia.", "check_against_measurements": "At this dose the method failed its check. With La, Al and Y, mean shifts from the blank were 0.165 V off, where predicting no shift gives 0.166, though the three came out in the measured order. From the stack with no layer, which wasn't the check's zero, they were 0.05 V off. The measured values were interpolated or scaled from other doses, and the other elements and quantities are unchecked at this one. No measured shift was compared for Ca. Measured with La alone, in other stacks: −55 mV for each 10¹⁴/cm² (Suarez-Segovia et al., IEEE Electron Device Letters), and −0.35 V from a cap of unknown dose (Sato et al., VLSI Symposium 2008).", "limits": "There is no silicon channel, gate metal or fixed charge, and the layer was put at the interface by hand. The potentials have no explicit long-range electrostatics. PET-MAD's energies favour large dipoles more than r²SCAN's do, so it probably exaggerates differences between layers. The slab's free faces can set its gap. The melt's height is fixed by an assumed volume for each oxide, which the added thickness mostly repeats.", "note": "This is one small glass. Its step scatters from glass to glass by 0.6 to 1.2 V, depending on the layer, so only the mean of many is a prediction. A state's shares are as the DFT code divides it among the atoms, and another division would give other shares.", "zero_of_the_shifts": "The blank only adds HfO₂ to HfO₂, which should shift nothing, yet its vacuum step lies 0.21 ± 0.05 V from that of the stack with no layer, for an unknown cause. So the zero of these shifts is unsure by about that much, and those from the blank were mostly more negative than the measured ones.", "threshold_shift_of_all_cells_V": {"mean": -0.35, "standard_error": 0.078, "cells": 127, "mean_from_the_stack_with_no_layer": -0.136}, "r2SCAN": {"vacuum_step_hafnia_less_silica_eV": -1.14, "slab_gap_eV": 4.033, "highest_filled_state_shares": {"O": 0.93, "Si": 0.03, "Hf": 0.0, "Ca": 0.02, "La": 0.02}, "lowest_empty_state_shares": {"O": 0.4, "Si": 0.0, "Hf": 0.59, "Ca": 0.0, "La": 0.01}, "threshold_shift_V": -0.271, "largest_force_left_eV_per_angstrom": 0.099, "dopants": {"Ca": {"effective_coordination_number": 3.69, "oxygen_bond_angstrom": 2.283, "share_of_its_oxygens_on_Si": 0.62, "share_of_its_oxygens_on_Hf": 0.62}, "La": {"effective_coordination_number": 5.1, "oxygen_bond_angstrom": 2.429, "share_of_its_oxygens_on_Si": 0.42, "share_of_its_oxygens_on_Hf": 0.83}}, "Si_O_Si_bridges": 41, "oxygens_on_one_Si": 14, "O_O_bonds": 0}, "structure_from_the_learned_potentials": {"cell_angstrom": [10.5, 10.5, 28.0], "elements": "O Si O Si O O Si Si O Si O Si O O O O Si O O O O Si Si O O O Si O O O O O Si O O O O Si O O O O Si O O Si Si Si O O O Si O O Si O O O O O O Si Si O O O O O Si Si Si Si O Hf O O Hf O O O Hf Hf O O O Hf O Hf O Hf O O Hf O O O O Hf O O O O O Hf Hf O O Hf Hf O O Hf Hf O Hf O O Hf O O O O O O O O Hf O Hf O Hf O O O O O O Hf O O O Hf Hf Hf Ca Ca O O O La O O La", "tags": "001110000111110001010111100110010101011101101011111100110110000000000011112222222112121111212222121111112121222222222121111222211122121211112111111111111", "positions_angstrom": [[10.264, 2.8, 5.456], [2.263, 7.018, 7.0], [4.551, 7.45, 15.255], [7.672, 8.97, 18.176], [2.316, 5.467, 12.222], [3.798, 2.827, 8.245], [10.419, 5.594, 7.496], [8.931, 3.667, 5.965], [3.517, 6.931, 5.997], [5.485, 6.162, 15.468], [6.706, 6.916, 12.023], [3.719, 2.412, 9.8], [8.532, 1.388, 12.07], [6.275, 1.141, 13.195], [2.628, 7.058, 8.581], [5.298, 7.05, 7.821], [6.586, 6.3, 8.413], [8.226, 9.588, 13.023], [7.691, 7.498, 8.478], [8.883, 6.4, 10.654], [1.378, 5.684, 6.817], [7.313, 0.258, 12.378], [5.496, 6.181, 11.225], [9.168, 2.289, 9.841], [0.178, 0.237, 10.957], [4.754, 1.205, 6.304], [3.985, 2.627, 6.641], [6.605, 10.154, 10.941], [3.041, 3.044, 12.746], [5.816, 10.239, 8.274], [1.142, 0.468, 6.086], [9.237, 6.928, 13.286], [9.658, 3.0, 8.526], [3.718, 2.695, 18.502], [2.437, 2.69, 6.092], [0.424, 2.665, 11.791], [10.167, 6.987, 8.272], [8.229, 6.288, 12.157], [4.142, 9.306, 9.926], [0.86, 9.896, 15.273], [7.506, 3.908, 5.178], [4.147, 6.99, 10.815], [5.41, 10.366, 9.868], [3.308, 9.922, 7.396], [8.12, 4.782, 12.819], [5.055, 7.336, 6.234], [0.582, 9.51, 9.95], [9.059, 7.391, 9.383], [6.203, 5.668, 9.849], [0.467, 7.865, 18.831], [9.634, 8.77, 9.98], [3.42, 4.432, 11.88], [1.452, 8.335, 6.492], [1.031, 9.946, 8.493], [3.197, 7.963, 9.914], [2.479, 1.652, 10.574], [5.306, 8.948, 6.01], [1.759, 8.546, 10.58], [3.688, 3.912, 10.376], [5.923, 6.235, 5.368], [10.247, 4.506, 8.678], [1.723, 9.815, 7.071], [6.281, 4.722, 5.94], [6.855, 5.044, 7.429], [4.933, 3.802, 6.012], [8.547, 2.899, 7.347], [9.44, 5.187, 6.274], [0.447, 2.175, 7.941], [0.943, 2.064, 6.371], [4.836, 10.209, 6.969], [1.916, 2.029, 12.077], [9.806, 1.659, 11.178], [4.991, 4.953, 12.217], [8.852, 5.304, 14.705], [0.542, 6.372, 22.758], [0.537, 8.814, 22.82], [9.291, 2.426, 22.397], [2.288, 6.422, 20.799], [4.037, 6.371, 22.756], [2.289, 1.174, 20.815], [2.288, 7.668, 22.389], [0.686, 4.304, 17.063], [9.227, 5.364, 17.049], [9.288, 9.146, 21.006], [6.183, 8.913, 17.584], [5.791, 2.426, 22.397], [3.865, 0.14, 19.209], [3.99, 4.19, 17.215], [0.254, 4.73, 15.114], [2.265, 6.86, 18.664], [5.785, 6.426, 20.799], [2.284, 3.056, 16.176], [0.541, 5.009, 21.281], [2.289, 3.892, 21.0], [7.54, 8.814, 22.822], [0.539, 3.571, 22.816], [7.794, 10.378, 19.039], [9.288, 7.67, 22.39], [9.564, 0.444, 17.032], [7.015, 6.222, 15.02], [8.984, 8.394, 17.371], [5.688, 5.81, 17.129], [5.681, 3.111, 16.944], [9.314, 6.618, 18.717], [4.039, 10.261, 21.298], [0.522, 0.061, 19.202], [9.292, 6.422, 20.803], [2.064, 1.137, 15.247], [7.54, 10.262, 21.3], [5.79, 3.897, 21.002], [7.54, 1.129, 22.774], [2.289, 2.424, 22.398], [0.539, 10.261, 21.298], [9.293, 3.892, 20.998], [7.542, 5.008, 21.279], [0.542, 1.127, 22.774], [4.037, 8.812, 22.818], [9.411, 1.415, 18.67], [4.04, 1.126, 22.773], [0.498, 2.662, 18.296], [4.059, 5.326, 19.041], [2.304, 5.505, 17.055], [1.86, 7.801, 13.989], [5.79, 9.15, 21.01], [7.542, 3.571, 22.812], [5.79, 1.178, 20.815], [5.788, 7.668, 22.389], [3.92, 7.907, 18.965], [0.432, 9.471, 17.365], [7.576, 7.755, 19.275], [4.039, 5.008, 21.281], [2.288, 9.147, 21.007], [7.568, 5.251, 19.101], [9.29, 1.173, 20.817], [2.068, 8.149, 16.972], [7.537, 6.374, 22.752], [3.63, 0.067, 15.1], [2.284, 1.404, 18.804], [0.528, 5.315, 19.01], [1.984, 0.409, 17.16], [4.038, 3.569, 22.814], [7.356, 4.152, 17.34], [2.968, 8.67, 15.292], [5.599, 7.018, 18.819], [2.26, 5.585, 14.361], [6.368, 3.242, 13.682], [4.949, 1.415, 10.092], [1.646, 0.929, 13.229], [4.544, 4.851, 15.135], [10.409, 9.098, 13.244], [7.938, 3.694, 15.436], [7.818, 2.562, 18.377], [5.648, 1.068, 18.262]]}, "structure_after_r2SCAN": {"cell_angstrom": [10.5, 10.5, 28.0], "elements": "O Si O Si O O Si Si O Si O Si O O O O Si O O O O Si Si O O O Si O O O O O Si O O O O Si O O O O Si O O Si Si Si O O O Si O O Si O O O O O O Si Si O O O O O Si Si Si Si O Hf O O Hf O O O Hf Hf O O O Hf O Hf O Hf O O Hf O O O O Hf O O O O O Hf Hf O O Hf Hf O O Hf Hf O Hf O O Hf O O O O O O O O Hf O Hf O Hf O O O O O O Hf O O O Hf Hf Hf Ca Ca O O O La O O La", "tags": "001110000111110001010111100110010101011101101011111100110110000000000011112222222112121111212222121111112121222222222121111222211122121211112111111111111", "positions_angstrom": [[10.264, 2.8, 5.456], [2.263, 7.018, 7.0], [4.097, 7.686, 15.273], [6.986, 9.08, 18.115], [2.148, 5.513, 12.102], [3.798, 2.827, 8.245], [10.419, 5.594, 7.496], [8.931, 3.667, 5.965], [3.517, 6.931, 5.997], [4.864, 6.29, 15.414], [6.601, 6.987, 11.928], [3.686, 2.433, 9.801], [8.568, 1.177, 12.085], [6.137, 1.231, 13.039], [2.628, 7.058, 8.581], [5.298, 7.05, 7.821], [6.586, 6.3, 8.413], [7.851, 9.52, 13.143], [7.691, 7.498, 8.478], [8.834, 6.381, 10.648], [1.378, 5.684, 6.817], [7.161, 0.239, 12.356], [5.412, 6.187, 11.187], [9.127, 2.301, 9.846], [0.179, 0.255, 10.898], [4.754, 1.205, 6.304], [3.985, 2.627, 6.641], [6.563, 10.137, 10.896], [2.929, 3.114, 12.732], [5.816, 10.239, 8.274], [1.142, 0.468, 6.086], [8.974, 6.926, 13.307], [9.658, 3.0, 8.526], [3.066, 2.832, 18.427], [2.437, 2.69, 6.092], [0.352, 2.661, 11.792], [10.167, 6.987, 8.272], [8.074, 6.283, 12.103], [4.103, 9.315, 9.907], [0.383, 10.064, 15.182], [7.506, 3.908, 5.178], [4.075, 6.994, 10.797], [5.361, 10.374, 9.848], [3.308, 9.922, 7.396], [7.834, 4.796, 12.761], [5.055, 7.336, 6.234], [0.573, 9.502, 9.939], [9.054, 7.379, 9.384], [6.145, 5.647, 9.831], [-0.196, 7.985, 18.741], [9.624, 8.754, 10.005], [3.295, 4.495, 11.863], [1.452, 8.335, 6.492], [1.031, 9.946, 8.493], [3.155, 7.976, 9.901], [2.438, 1.682, 10.569], [5.306, 8.948, 6.01], [1.734, 8.542, 10.564], [3.642, 3.932, 10.383], [5.923, 6.235, 5.368], [10.247, 4.506, 8.678], [1.723, 9.815, 7.071], [6.281, 4.722, 5.94], [6.855, 5.044, 7.429], [4.933, 3.802, 6.012], [8.547, 2.899, 7.347], [9.44, 5.187, 6.274], [0.447, 2.175, 7.941], [0.943, 2.064, 6.371], [4.836, 10.209, 6.969], [1.859, 2.043, 12.065], [9.768, 1.629, 11.161], [4.86, 5.014, 12.223], [8.318, 5.4, 14.721], [-0.158, 6.487, 22.687], [-0.163, 8.929, 22.749], [8.592, 2.541, 22.326], [1.588, 6.536, 20.729], [3.337, 6.486, 22.686], [1.589, 1.289, 20.745], [1.588, 7.782, 22.318], [0.034, 4.422, 17.046], [8.59, 5.521, 16.958], [8.588, 9.261, 20.936], [5.493, 9.017, 17.538], [5.091, 2.541, 22.326], [3.172, 0.28, 19.13], [3.331, 4.336, 17.132], [-0.311, 4.789, 15.085], [1.604, 6.992, 18.61], [5.085, 6.54, 20.728], [1.69, 3.182, 16.137], [-0.159, 5.123, 21.211], [1.589, 4.007, 20.929], [6.84, 8.929, 22.751], [-0.161, 3.685, 22.745], [7.109, 10.495, 18.958], [8.589, 7.785, 22.319], [8.921, 0.548, 16.95], [6.378, 6.176, 14.903], [8.305, 8.509, 17.321], [5.075, 5.931, 17.065], [5.021, 3.25, 16.81], [8.63, 6.751, 18.656], [3.339, 10.375, 21.227], [-0.17, 0.166, 19.135], [8.592, 6.537, 20.732], [1.603, 1.272, 15.259], [6.84, 10.377, 21.229], [5.09, 4.011, 20.932], [6.84, 1.243, 22.704], [1.59, 2.538, 22.327], [-0.161, 10.375, 21.228], [8.593, 4.007, 20.927], [6.842, 5.123, 21.208], [-0.158, 1.242, 22.703], [3.337, 8.927, 22.747], [8.724, 1.51, 18.591], [3.34, 1.241, 22.702], [-0.188, 2.78, 18.252], [3.398, 5.46, 18.962], [1.625, 5.631, 17.025], [1.44, 7.92, 13.971], [5.09, 9.265, 20.939], [6.843, 3.686, 22.742], [5.09, 1.293, 20.745], [5.088, 7.783, 22.318], [3.251, 8.032, 18.947], [-0.205, 9.606, 17.305], [6.897, 7.883, 19.233], [3.339, 5.123, 21.21], [1.588, 9.262, 20.936], [6.91, 5.36, 19.01], [8.59, 1.288, 20.746], [1.48, 8.3, 16.93], [6.837, 6.488, 22.682], [3.204, 0.246, 15.401], [1.614, 1.577, 18.763], [-0.172, 5.437, 18.963], [1.274, 0.58, 17.141], [3.338, 3.684, 22.743], [6.7, 4.257, 17.241], [2.483, 8.82, 15.323], [4.925, 7.138, 18.76], [1.619, 5.673, 14.185], [6.058, 3.291, 13.572], [4.904, 1.418, 10.09], [1.59, 0.947, 13.21], [3.792, 5.094, 15.096], [10.056, 9.191, 13.182], [7.432, 3.74, 15.393], [7.147, 2.663, 18.261], [4.944, 1.157, 18.116]]}, "run_times": ["melt and quench of 2 cells with the learned potential PET-MAD, 64 runs (153 atoms): 2,078 to 5,791 s each on 4 vCPUs (AMD EPYC, Intel Xeon).", "r²SCAN relaxation, 127 runs (153 atoms): 92 to 796 s each on 16 vCPUs (AMD EPYC, Intel Xeon).", "HSE06 single point, 4 runs (153 atoms): 467 to 1,190 s each on 16 vCPUs (AMD EPYC, Intel Xeon)."]}